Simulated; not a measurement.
{"material": "amorphous SiO₂/largely crystalline HfO₂ with an oxide layer of 75% Mo and 25% Gd", "family": "dipole layers between amorphous silica and largely crystalline hafnia", "design": {"dopant": "Mo", "codopant": "Gd", "share": 25}, "added_cations_1e14_per_cm2": {"Gd": 1.81, "Mo": 5.44}, "method": "Learned potentials made this structure. NEP89 quenched the two films, and PET-MAD relaxed them, and then, with every mass set to 25 u, melted the middle of the stack at 5000 K, held it at 3200 K for 4.5 ps, cooled it to 1400 K in 9 ps and then to 100 K, and relaxed it. r²SCAN in VASP at 420 eV (PAW, Γ point, dipole correction) then relaxed it for up to 12 steps, towards 0.12 eV/Å. Atoms tagged 0 stayed where the potentials put them, and those tagged 2 moved as one body. A threshold shift is the vacuum step of a blank, which is the same stack with a layer of HfO₂, less this stack's. The learned potential is poor for open 4f shells, so it melted Y in place of Gd, and only the DFT relaxation tells the two apart. There Gd is trivalent, with its 4f electrons held in the core, so their levels are left out of the gap. Our DFT code has no PAW file of Eu, Gd or Yb with 4f in the core, so VASP calculated these cells. The undoped ones are our DFT code's.", "check_against_measurements": "This method missed its check: for six elements, differences between mean shifts were 0.32 V off, where 0.25 was allowed and predicting no change gives 0.44. That supports a large change's direction, and not its size. The other quantities are unchecked. Measured with Gd alone, in other stacks: about −0.35 V from a cap of unknown dose, though +0.11 V without the gate's silicon overlayer (Caraveo-Frescas et al., Applied Physics Letters, 2012). No measured shift was compared for Mo.", "limits": "There is no silicon channel, gate metal or fixed charge, and the layer was put at the interface by hand. The potentials have no explicit long-range electrostatics. PET-MAD's energies favour large dipoles more than r²SCAN's do, so it probably exaggerates differences between layers. The slab's free faces can set its gap. The melt's height is fixed by an assumed volume for each oxide, which the added thickness mostly repeats.", "note": "This is one small glass. Its step scatters from glass to glass by 0.6 to 1.2 V, depending on the layer, so only the mean of many is a prediction. A state's shares are of its weight inside VASP's PAW spheres, and another division would give other shares.", "zero_of_the_shifts": "The blank only adds HfO₂ to HfO₂, which should shift nothing, yet its vacuum step lies 0.26 ± 0.05 V from that of the stack with no layer, for an unknown cause. So the zero of these shifts is unsure by about that much, and those from the blank were mostly more negative than the measured ones.", "threshold_shift_of_all_cells_V": {"mean": -0.372, "standard_error": 0.076, "cells": 127, "mean_from_the_stack_with_no_layer": -0.111}, "r2SCAN": {"vacuum_step_hafnia_less_silica_eV": -0.435, "slab_gap_eV": 2.49, "highest_filled_state_shares": {"Si": 0.0, "O": 0.94, "Hf": 0.05, "Mo": 0.0, "Gd": 0.0}, "lowest_empty_state_shares": {"Si": 0.01, "O": 0.24, "Hf": 0.01, "Mo": 0.73, "Gd": 0.01}, "threshold_shift_V": -1.091, "largest_force_left_eV_per_angstrom": 0.179, "dopants": {"Gd": {"effective_coordination_number": 5.84, "oxygen_bond_angstrom": 2.3, "share_of_its_oxygens_on_Si": 0.08, "share_of_its_oxygens_on_Hf": 0.31}, "Mo": {"effective_coordination_number": 4.05, "oxygen_bond_angstrom": 1.79, "share_of_its_oxygens_on_Si": 0.17, "share_of_its_oxygens_on_Hf": 0.25}}, "Si_O_Si_bridges": 46, "oxygens_on_one_Si": 4, "O_O_bonds": 0}, "structure_from_the_learned_potentials": {"cell_angstrom": [10.5, 10.5, 31.0], "elements": "Si Si O O Si O Si O Si Si O O O O O O Si O O Si O O Si O O O O O Si O O O O Si O O Si Si O O Si O Si Si O O Si Si O O O O O O Si O O O O O O O Si O O Si O Si Si O O Si O O O Hf Hf O Hf Hf O Hf Hf O O O O O O Hf O O O O O O O O O Hf Hf O O O Hf Hf O O O Hf O O O O Hf O Hf O O Hf Hf O Hf Hf Hf Hf O O O O O Hf O Hf O O O O O Hf O O O Hf O Mo O O O O O Mo O O Mo Gd O O O O O O Mo O O Mo O O Mo Gd O O O", "tags": "10101111000111100010000110110000000110011110001110101001110001100001000111221222111212212211122122212112111212222121112212112121112222112121112211111111111111111111111111111", "positions_angstrom": [[10.366, 3.552, 12.361], [3.743, 7.962, 6.459], [9.863, 7.677, 13.06], [6.683, 7.696, 8.354], [0.46, 6.625, 12.246], [1.364, 8.134, 9.583], [5.918, 9.405, 12.271], [2.693, 5.629, 9.544], [7.82, 4.75, 7.512], [2.595, 2.684, 7.788], [5.491, 1.182, 6.625], [2.449, 0.36, 12.775], [4.305, 5.799, 12.743], [5.234, 0.185, 13.042], [6.009, 9.8, 10.686], [7.615, 5.301, 9.03], [2.109, 6.927, 8.768], [10.08, 1.79, 8.624], [6.092, 6.47, 10.832], [6.416, 6.373, 9.238], [4.412, 10.348, 8.587], [3.906, 3.559, 8.107], [4.159, 0.345, 7.051], [7.546, 9.151, 12.718], [4.732, 8.279, 12.54], [9.396, 4.462, 7.348], [3.961, 2.512, 13.096], [4.208, 1.149, 10.865], [6.806, 7.455, 6.742], [1.114, 6.364, 7.636], [6.284, 1.548, 9.122], [2.072, 2.208, 9.224], [2.573, 7.153, 5.607], [4.028, 4.717, 9.228], [5.128, 5.672, 8.575], [0.054, 3.328, 10.747], [10.252, 8.042, 9.817], [6.64, 1.864, 7.556], [7.368, 5.939, 6.486], [0.331, 5.085, 12.749], [0.884, 0.782, 12.474], [8.853, 3.378, 12.934], [9.192, 9.099, 12.404], [9.496, 8.738, 6.814], [3.752, 9.564, 6.159], [1.523, 3.654, 7.115], [3.941, 1.028, 12.461], [0.584, 2.057, 9.853], [4.588, 4.243, 10.657], [0.493, 5.216, 5.419], [6.534, 4.356, 12.395], [6.892, 3.44, 7.279], [0.696, 2.308, 13.038], [9.544, 8.254, 8.375], [1.056, 6.641, 6.044], [10.313, 6.66, 10.737], [9.458, 9.06, 10.806], [0.675, 0.802, 10.865], [3.296, 7.754, 8.023], [2.926, 1.389, 6.898], [8.011, 1.134, 7.159], [10.177, 10.277, 13.005], [3.583, 7.211, 13.078], [10.473, 7.84, 5.862], [5.292, 7.533, 6.126], [9.605, 1.288, 7.13], [10.063, 10.273, 6.749], [5.255, 0.474, 9.82], [0.107, 3.94, 6.411], [7.954, 8.522, 6.272], [10.096, 2.412, 6.022], [5.408, 5.21, 11.688], [3.37, 2.413, 21.232], [8.362, 7.571, 19.901], [1.968, 4.043, 23.764], [8.688, 0.542, 25.146], [7.042, 2.076, 19.866], [4.687, 7.548, 23.571], [3.441, 0.544, 25.156], [6.102, 2.294, 24.046], [5.861, 7.515, 20.05], [1.87, 9.241, 20.385], [1.82, 2.133, 19.934], [9.939, 4.046, 23.56], [0.523, 2.282, 21.901], [9.938, 0.545, 23.564], [4.737, 2.297, 25.522], [5.829, 9.339, 21.888], [4.687, 0.548, 23.568], [0.855, 5.794, 24.046], [0.643, 5.849, 21.871], [7.958, 2.724, 18.166], [5.718, 0.45, 19.809], [9.936, 7.545, 23.561], [1.968, 7.546, 23.766], [3.122, 0.267, 19.775], [9.986, 2.297, 25.52], [7.546, 9.295, 25.57], [7.545, 5.79, 25.575], [7.147, 9.228, 20.254], [6.102, 9.294, 24.048], [2.598, 2.305, 18.219], [5.605, 0.066, 16.167], [2.295, 2.294, 25.581], [9.708, 7.542, 21.441], [9.663, 0.609, 21.405], [3.309, 5.734, 21.689], [2.296, 9.295, 25.58], [0.586, 9.28, 21.938], [3.44, 7.544, 25.158], [7.217, 0.544, 23.754], [4.687, 4.052, 23.57], [1.967, 0.544, 23.768], [3.297, 9.314, 21.831], [0.855, 2.294, 24.049], [5.819, 2.192, 21.876], [7.177, 5.919, 20.22], [5.853, 5.814, 21.92], [9.987, 9.29, 25.52], [8.691, 7.54, 25.147], [9.884, 4.09, 21.375], [7.544, 2.292, 25.569], [4.462, 0.535, 21.421], [4.464, 7.547, 21.478], [0.854, 9.293, 24.049], [1.944, 5.925, 20.211], [7.218, 4.044, 23.756], [3.114, 7.633, 19.941], [5.399, 2.551, 18.222], [0.584, 0.456, 19.956], [7.214, 7.542, 23.762], [3.44, 4.044, 25.157], [9.986, 5.791, 25.517], [8.69, 4.041, 25.145], [8.588, 5.744, 21.707], [8.597, 9.292, 21.733], [4.737, 5.795, 25.532], [3.759, 4.725, 19.467], [2.294, 5.795, 25.577], [4.624, 4.052, 21.478], [0.64, 7.553, 19.955], [8.971, 5.832, 16.874], [4.739, 9.297, 25.526], [6.1, 5.792, 24.053], [8.928, 4.765, 19.432], [6.886, 9.368, 16.428], [8.264, 0.432, 19.898], [6.194, 4.016, 20.164], [0.046, 3.58, 17.454], [2.834, 9.263, 17.041], [5.835, 3.718, 14.737], [8.991, 4.167, 17.641], [8.547, 9.569, 15.794], [6.615, 7.783, 15.723], [7.544, 4.139, 14.079], [3.978, 0.785, 17.707], [2.012, 7.174, 12.458], [6.996, 9.152, 18.161], [7.907, 5.827, 14.143], [8.585, 2.515, 21.196], [2.606, 4.364, 14.606], [4.247, 4.455, 16.605], [2.336, 7.763, 16.248], [0.661, 7.858, 15.732], [6.354, 5.425, 18.124], [3.931, 3.334, 14.784], [1.01, 4.068, 20.034], [3.364, 7.448, 14.685], [4.982, 4.298, 18.165], [8.962, 7.363, 15.387], [3.502, 1.946, 15.719], [8.293, 3.661, 15.614], [2.392, 6.533, 17.436]]}, "structure_after_r2SCAN": {"cell_angstrom": [10.5, 10.5, 31.0], "elements": "Si Si O O Si O Si O Si Si O O O O O O Si O O Si O O Si O O O O O Si O O O O Si O O Si Si O O Si O Si Si O O Si Si O O O O O O Si O O O O O O O Si O O Si O Si Si O O Si O O O Hf Hf O Hf Hf O Hf Hf O O O O O O Hf O O O O O O O O O Hf Hf O O O Hf Hf O O O Hf O O O O Hf O Hf O O Hf Hf O Hf Hf Hf Hf O O O O O Hf O Hf O O O O O Hf O O O Hf O Mo O O O O O Mo O O Mo Gd O O O O O O Mo O O Mo O O Mo Gd O O O", "tags": "10101111000111100010000110110000000110011110001110101001110001100001000111221222111212212211122122212112111212222121112212112121112222112121112211111111111111111111111111111", "positions_angstrom": [[10.404, 3.549, 12.347], [3.743, 7.962, 6.459], [9.921, 7.68, 13.034], [6.683, 7.696, 8.354], [0.509, 6.616, 12.229], [1.373, 8.145, 9.572], [5.937, 9.389, 12.261], [2.692, 5.628, 9.539], [7.82, 4.75, 7.512], [2.595, 2.684, 7.788], [5.491, 1.182, 6.625], [2.477, 0.363, 12.769], [4.365, 5.771, 12.766], [5.252, 0.17, 13.025], [6.019, 9.79, 10.675], [7.615, 5.301, 9.03], [2.109, 6.927, 8.768], [10.08, 1.79, 8.624], [6.104, 6.458, 10.832], [6.416, 6.373, 9.238], [4.412, 10.348, 8.587], [3.906, 3.559, 8.107], [4.159, 0.345, 7.051], [7.572, 9.141, 12.699], [4.759, 8.261, 12.547], [9.396, 4.462, 7.348], [4.0, 2.516, 13.088], [4.221, 1.147, 10.86], [6.806, 7.455, 6.742], [1.114, 6.364, 7.636], [6.284, 1.548, 9.122], [2.072, 2.208, 9.224], [2.573, 7.153, 5.607], [4.028, 4.717, 9.228], [5.128, 5.672, 8.575], [0.089, 3.337, 10.732], [10.262, 8.04, 9.812], [6.64, 1.864, 7.556], [7.368, 5.939, 6.486], [0.36, 5.082, 12.74], [0.915, 0.786, 12.472], [8.888, 3.333, 12.878], [9.222, 9.106, 12.401], [9.496, 8.738, 6.814], [3.752, 9.564, 6.159], [1.523, 3.654, 7.115], [3.968, 1.033, 12.461], [0.589, 2.054, 9.852], [4.59, 4.242, 10.655], [0.493, 5.216, 5.419], [6.589, 4.313, 12.346], [6.892, 3.44, 7.279], [0.745, 2.316, 13.023], [9.544, 8.254, 8.375], [1.056, 6.641, 6.044], [10.35, 6.652, 10.723], [9.476, 9.052, 10.803], [0.685, 0.802, 10.863], [3.296, 7.754, 8.023], [2.926, 1.389, 6.898], [8.011, 1.134, 7.159], [10.207, 10.28, 12.992], [3.63, 7.177, 13.096], [10.473, 7.84, 5.862], [5.292, 7.533, 6.126], [9.605, 1.288, 7.13], [10.063, 10.273, 6.749], [5.262, 0.468, 9.821], [0.107, 3.94, 6.411], [7.954, 8.522, 6.272], [10.096, 2.412, 6.022], [5.447, 5.18, 11.687], [3.617, 2.49, 21.138], [8.591, 7.62, 19.78], [2.218, 4.107, 23.617], [8.938, 0.606, 24.999], [7.244, 2.129, 19.81], [4.936, 7.611, 23.424], [3.691, 0.608, 25.009], [6.352, 2.357, 23.899], [6.104, 7.573, 19.92], [2.102, 9.3, 20.279], [2.052, 2.2, 19.856], [10.189, 4.11, 23.413], [0.774, 2.343, 21.762], [10.188, 0.608, 23.417], [4.987, 2.361, 25.375], [6.071, 9.405, 21.756], [4.937, 0.611, 23.421], [1.105, 5.858, 23.899], [0.883, 5.918, 21.724], [8.185, 2.698, 18.086], [5.911, 0.521, 19.689], [10.186, 7.609, 23.414], [2.217, 7.61, 23.619], [3.315, 0.354, 19.715], [10.235, 2.36, 25.373], [7.795, 9.359, 25.423], [7.795, 5.854, 25.428], [7.395, 9.276, 20.153], [6.352, 9.358, 23.901], [2.91, 2.423, 18.18], [5.784, 0.129, 16.038], [2.545, 2.358, 25.434], [9.953, 7.594, 21.31], [9.902, 0.671, 21.283], [3.547, 5.803, 21.544], [2.546, 9.358, 25.434], [0.829, 9.34, 21.806], [3.69, 7.608, 25.011], [7.467, 0.608, 23.607], [4.937, 4.115, 23.423], [2.217, 0.608, 23.621], [3.541, 9.366, 21.702], [1.104, 2.357, 23.902], [6.076, 2.243, 21.737], [7.412, 5.968, 20.093], [6.097, 5.877, 21.78], [10.236, 9.354, 25.373], [8.941, 7.604, 25.0], [10.132, 4.158, 21.247], [7.794, 2.355, 25.422], [4.689, 0.594, 21.316], [4.702, 7.608, 21.346], [1.104, 9.357, 23.902], [2.185, 5.999, 20.057], [7.467, 4.108, 23.609], [3.351, 7.706, 19.827], [5.656, 2.606, 18.069], [0.803, 0.523, 19.836], [7.464, 7.606, 23.615], [3.69, 4.108, 25.01], [10.236, 5.855, 25.37], [8.94, 4.105, 24.998], [8.83, 5.795, 21.557], [8.851, 9.336, 21.603], [4.987, 5.858, 25.385], [4.007, 4.808, 19.349], [2.544, 5.858, 25.43], [4.841, 4.141, 21.355], [0.873, 7.623, 19.828], [9.211, 5.77, 16.736], [4.989, 9.36, 25.38], [6.35, 5.855, 23.906], [9.158, 4.787, 19.303], [7.084, 9.461, 16.327], [8.461, 0.501, 19.844], [6.402, 4.078, 20.027], [0.252, 3.492, 17.333], [2.984, 9.218, 17.054], [5.912, 3.636, 14.69], [9.208, 4.12, 17.541], [8.704, 9.643, 15.607], [6.794, 7.819, 15.743], [7.598, 4.088, 14.048], [4.211, 0.81, 17.676], [2.063, 7.148, 12.462], [7.27, 9.333, 18.062], [7.95, 5.784, 14.135], [8.842, 2.589, 21.069], [2.627, 4.357, 14.59], [4.404, 4.524, 16.489], [2.44, 7.721, 16.292], [0.779, 7.895, 15.767], [6.586, 5.449, 17.983], [3.976, 3.352, 14.786], [1.256, 4.135, 19.916], [3.429, 7.391, 14.709], [5.2, 4.338, 18.04], [9.066, 7.348, 15.318], [3.541, 1.959, 15.702], [8.399, 3.6, 15.555], [2.436, 6.493, 17.508]]}, "run_times": ["melt and quench of 2 cells with the learned potential PET-MAD, 64 runs (173 atoms): 2,677 to 6,083 s each on 4 vCPUs (AMD EPYC, Intel Xeon).", "r²SCAN relaxation in VASP, 128 runs (173 atoms): 1,698 to 10,120 s each on 16 vCPUs (AMD EPYC, Intel Xeon).", "HSE06 single point in VASP, 4 runs (173 atoms): 1,449 to 2,208 s each on 16 vCPUs (AMD EPYC, Intel Xeon)."]}